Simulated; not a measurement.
{"title": "H₂O breaking the last Si–Si back bond of (*Si)SiF₃, on Si(111), with one H on each top Si atom (after 2 HF)", "sort": "cleavage of the last back bond", "process": "chemical etching, by neutral molecules or atoms in a vacuum, with no ions, light or solvent", "equation": "(*Si)SiF₃ + H₂O(g) → *SiH + SiF₃(OH)(g)", "notation": "A star marks an atom that is bound to the rest of the solid, a dot a dangling bond, and (g) one molecule or atom in the gas.", "surface": "Si(111), with one H on each top Si atom. On the reacting Si atom, F took the place of H. The surface had already been through (*Si)₃SiF + HF(g) → (*Si)₂SiF₂ + *SiH. Then came (*Si)₂SiF₂ + HF(g) → (*Si)SiF₃ + *SiH. Each earlier step gave the lowest such product that a search found, whatever its barrier.", "molecules": ["H₂O, water"], "series": [{"series": "A molecule breaks one of a surface atom's bonds (the proton's relay: none; the surface: Si(111), with one H on each top Si atom; the site: 1; the bond: to *Si (a back bond); the atom's end groups: F₃; the atom's bonds to the solid: 1; the earlier steps: 2 × HF)", "what_changes": "the etchant", "here": "H₂O"}, {"series": "A molecule breaks one of a surface atom's bonds (the etchant: H₂O; the proton's relay: none; the atom's end groups: F₃; the atom's bonds to the solid: 1; the earlier steps: 2 × HF; the kind of bond: one to the solid)", "what_changes": "the surface and its site", "here": "Si(111), with one H on each top Si atom; site 1; (*Si)SiF₃; bond to *Si (a back bond)"}, {"series": "A molecule breaks one of a surface atom's bonds (the etchant: H₂O; the proton's relay: none; the surface: Si(111), with one H on each top Si atom; the site: 1; the atom's end groups at first: F; the kind of bond: one to the solid; the earlier steps' gas: HF)", "what_changes": "the number of earlier steps on that atom", "here": "2, (*Si)SiF₃, bond to *Si (a back bond)"}], "method": {"slab": "The slab was cut from the bulk crystal, with 3 bilayers and an H-capped back. The lowest bilayer and its H are held. For this record DFT relaxed all but the 27 held atoms of the slab's 76 (Si₅₄H₁₉F₃), in a periodic cell of 11.53 by 11.53 Å at 120° (1.15 nm²) that is 25 Å high.", "dft": "Plane-wave PAW DFT, with a cutoff of 570 eV (around which the plane waves fade out), a 2×2 mesh of k-points shifted from Γ by 0.5 and 0.5 of a step, Gaussian smearing of 0.01 eV and a dipole correction. Each gas is one molecule in a box, at the same cutoff. Structures were converged on r²SCAN+rVV10's own forces, to 0.03 eV/Å unless a doubt says otherwise, by our optimiser, in which a learned potential only chooses the next point. Each energy is then a single point with a search for lower electronic states, magnetic ones included. The values in HSE06-D3(BJ), rev-vdW-DF2, RPBE and ωB97M-V are such single points on r²SCAN+rVV10's structures, and not those methods' own minima or saddles. RPBE has no dispersion term, so can put a state that dispersion binds, as it does a large adsorbed molecule, far too high.", "search": "Paths were searched with the potential PET-MAD (PET-MAD-S 1.6, learned from r²SCAN without spin), with D3(BJ) added. From 1 choice of reacting atoms it relaxed 95 poses with the bonds half made, tried to climb from 1 of them to saddles, and drove the bonds from 10 other starts, and found 11 paths, repeats included. 4 of the lowest paths were then tried in DFT. The record gives one that runs downhill from the gas if there is one, and otherwise the lowest, preferring those without side reactions. Each saddle has a negative curvature in DFT, and was followed down on both sides. A lower path, or another reaction altogether, may exist. Any barrier between the gas and the path's start wasn't searched for in DFT. Beside those counts, a second search from 21 new starts, with another learned potential, offered DFT two further paths. The path that is given came from it. The lowest product was also sought by a second search, from new starts.", "clusters": "A value “on a cluster” is the slab's in ωB97M-V, plus the named method's less ωB97M-V's on H11F3OSi5, which is cut from each structure around the reacting atoms, with H on its 7 cut bonds. A gas is its own cluster. Those runs are the DFT code's, all-electron and scalar-relativistic, with the functionals in x2c-TZVPPall with added diffuse functions, and with no counterpoise correction. CCSD(T) is on restricted Hartree–Fock orbitals, with a frozen core and frozen natural orbitals, in x2c-TZVPPall, and MP2 adds the step to x2c-QZVPPall with diffuse functions, without extrapolating. Whatever the cluster leaves out, such as most of a molecule's binding by dispersion, stays the hybrid's. As a test of the cut, the change from r²SCAN+rVV10 to ωB97M-V in the barrier differs by 0.02 eV between cluster and slab, or 1% of that value.", "zero_point_terms": "They are harmonic, from the vibrations of 13 atoms at and around the reacting bonds, with all the others held.", "warnings": "The optimiser's points go through the program's interface for dynamics, which can warn of a trajectory's energy whenever the search jumps to an unrelated structure. A real change of electronic state at a given structure shows against its single point, and is then listed as a doubt."}, "known_errors": ["Where 17 saddles from the same search were set against experiments, mostly for small molecules on silicon and metals, r²SCAN+rVV10's energy from the gas was off by 0.38 eV on average (70% of their mean size), and too low in 16. Against seven measured activation energies of eliminations from silanes, halodisilanes and germanes in the gas, r²SCAN+rVV10 with zero-point terms was off by 0.18 eV on average (8%), and missed our mark on the changes between like reactions (0.28 eV off, or about 100% of their mean size). On those molecules ωB97M-V (7%) and CCSD(T) (5%) met our marks. The highest step of one atom's removal didn't predict the measured activation energies of eight whole etches of Si and SiO₂, and missed our mark. Three of those, all by halogens or their atoms, had a stage for which no path to a stable product was found, and the other five were off by 0.8 eV on average (about 80%).", "In a random 44 steps with a whole barrier, a harder search from another seed moved that by a mean 0.04 eV (3%), and lowered no highest saddle by over 0.05 eV, but in two it found only a barrier 0.3 or 0.5 eV (5 or 48%) higher. Of eight with a partial or stray path, it lowered one by 1.05 eV (75% of those barriers' mean). Of 11 with no barrier, it gave a saddle in one. ", "Energies are electronic ones, extrapolated to no smearing, with no zero-point, thermal or entropy terms and no spin–orbit coupling. They hold for this slab and coverage, and the slab's size wasn't varied for this case.", "A surface that earlier steps prepared may not be in its lowest form. ", "The earlier steps leave the group in a pit, where its neighbours' new atoms can press on it, and its leaving relieves that strain. "], "doubts": ["Some of these results are doubtful; see the notes after them."], "reacting_bonds": {"mechanism_searched": "The reacting Si atom gains OH, and the Si atom from which it parts gains H.", "site_and_mechanism": "directly", "bonds_to_form": ["Si46–O77", "Si45–H78"], "bonds_to_break": ["O77–H78", "Si46–Si45"]}, "outcome": "One saddle was found on the path.", "values": [{"quantity": "barrier", "definition": "The energy of the saddle less that of the path's start.", "eV": {"r²SCAN+rVV10": 1.56, "CCSD(T) on a cluster": 1.81, "HSE06-D3(BJ)": 1.6, "rev-vdW-DF2": 1.57, "RPBE": 1.78, "ωB97M-V": 1.75}, "agreement": "The slab's 4 methods with dispersion span 0.19 eV, or 12% of r²SCAN+rVV10's value.", "zero_point_term_to_add_eV": {"r²SCAN+rVV10": -0.07}}, {"quantity": "saddle's energy from the gas", "definition": "The energy of the saddle less that of the reactants apart. It's negative where the saddle lies below the gas's level.", "eV": {"r²SCAN+rVV10": 1.34, "CCSD(T) on a cluster": 1.6, "HSE06-D3(BJ)": 1.41, "rev-vdW-DF2": 1.37, "RPBE": 1.8, "ωB97M-V": 1.53}, "agreement": "The slab's 4 methods with dispersion agree on the sign, and span 0.19 eV, or 14% of r²SCAN+rVV10's value. RPBE, without dispersion, has the same sign as r²SCAN+rVV10.", "zero_point_term_to_add_eV": {"r²SCAN+rVV10": -0.01}}, {"quantity": "reverse barrier", "definition": "The energy of the saddle less that of the path's end.", "eV": {"r²SCAN+rVV10": 3.08, "CCSD(T) on a cluster": 3.39, "HSE06-D3(BJ)": 3.03, "rev-vdW-DF2": 2.96, "RPBE": 3.21, "ωB97M-V": 3.28}, "agreement": "The slab's 4 methods with dispersion span 0.32 eV, or 10% of r²SCAN+rVV10's value.", "zero_point_term_to_add_eV": {"r²SCAN+rVV10": -0.02}}, {"quantity": "adsorption energy", "definition": "The energy of the path's start less that of the reactants apart. It's negative where the gas binds, before it reacts. Only places near the reacting sites were searched.", "eV": {"r²SCAN+rVV10": -0.22, "CCSD(T) on a cluster": -0.21, "HSE06-D3(BJ)": -0.19, "rev-vdW-DF2": -0.19, "RPBE": 0.02, "ωB97M-V": -0.22}, "agreement": "The slab's 4 methods with dispersion agree on the sign, and span 0.03 eV, or 14% of r²SCAN+rVV10's value.", "zero_point_term_to_add_eV": {"r²SCAN+rVV10": 0.06}}, {"quantity": "reaction energy", "definition": "The energy of the products apart less that of the reactants apart. It's negative where the step releases energy. The surface after was relaxed from this path's end, and may not be in its lowest form.", "eV": {"r²SCAN+rVV10": -1.36, "CCSD(T) on a cluster": -1.41, "HSE06-D3(BJ)": -1.22, "rev-vdW-DF2": -1.25, "RPBE": -1.63, "ωB97M-V": -1.36}, "agreement": "The slab's 4 methods with dispersion agree on the sign, and span 0.14 eV, or 10% of r²SCAN+rVV10's value. RPBE, without dispersion, has the same sign as r²SCAN+rVV10.", "zero_point_term_to_add_eV": {"r²SCAN+rVV10": -0.01}}, {"quantity": "reaction energy before anything leaves", "definition": "The energy of the path's end less that of the reactants apart.", "eV": {"r²SCAN+rVV10": -1.74, "CCSD(T) on a cluster": -1.79, "HSE06-D3(BJ)": -1.63, "rev-vdW-DF2": -1.58, "RPBE": -1.41, "ωB97M-V": -1.75}, "agreement": "The slab's 4 methods with dispersion agree on the sign, and span 0.17 eV, or 10% of r²SCAN+rVV10's value. RPBE, without dispersion, has the same sign as r²SCAN+rVV10.", "zero_point_term_to_add_eV": {"r²SCAN+rVV10": 0.01}}, {"quantity": "desorption energy of what leaves", "definition": "The energy of the products apart less that of the path's end. It includes the surface's relaxation afterwards, and no barrier to it was searched for.", "eV": {"r²SCAN+rVV10": 0.37, "CCSD(T) on a cluster": 0.37, "HSE06-D3(BJ)": 0.4, "rev-vdW-DF2": 0.33, "RPBE": -0.22, "ωB97M-V": 0.39}, "agreement": "The slab's 4 methods with dispersion agree on the sign, and span 0.07 eV, or 19% of r²SCAN+rVV10's value. RPBE, without dispersion, has the opposite sign to r²SCAN+rVV10.", "zero_point_term_to_add_eV": {"r²SCAN+rVV10": -0.02}}], "rate_constants": {"about": "log₁₀ of rates in s⁻¹ over one saddle at one site, by harmonic transition-state theory. Each takes its method's energies, and r²SCAN+rVV10's quantum vibrations of the atoms that the zero-point terms cover, with those under 50 cm⁻¹ raised to that. The spread is that of the methods with dispersion. It isn't the whole error, since tunnelling, other paths, anharmonic motion and the other atoms' entropy are left out. None is given where a barrier is too low for the theory, or from a molecule that the method binds by under 3kT. They haven't been checked against measurements, and aren't rates of growth or etching.", "tables": [{"of": "From the gas over the saddle. It's for a free site and an ideal gas at 1 Torr, and holds while adsorbed molecules mostly desorb again. None is given where they would mostly fill the site.", "rates": [{"celsius": 25, "log10_per_second": {"r²SCAN+rVV10": -19.8, "CCSD(T) on a cluster": -24.3, "HSE06-D3(BJ)": -20.9, "rev-vdW-DF2": -20.4, "RPBE": -27.6, "ωB97M-V": -23.1}, "spread_in_decades": 4.5}, {"celsius": 250, "log10_per_second": {"r²SCAN+rVV10": -10.3, "CCSD(T) on a cluster": -12.8, "HSE06-D3(BJ)": -10.9, "rev-vdW-DF2": -10.6, "RPBE": -14.7, "ωB97M-V": -12.2}, "spread_in_decades": 2.5}, {"celsius": 600, "log10_per_second": {"r²SCAN+rVV10": -5.2, "CCSD(T) on a cluster": -6.7, "HSE06-D3(BJ)": -5.5, "rev-vdW-DF2": -5.3, "RPBE": -7.8, "ωB97M-V": -6.3}, "spread_in_decades": 1.5}]}, {"of": "From the path's start over the saddle. The molecule can desorb instead, so this doesn't rank gases by how readily they react.", "rates": [{"celsius": 25, "log10_per_second": {"r²SCAN+rVV10": -13.7, "CCSD(T) on a cluster": -18.1, "HSE06-D3(BJ)": -14.4, "rev-vdW-DF2": -13.9, "RPBE": null, "ωB97M-V": -17.0}, "spread_in_decades": 4.4}, {"celsius": 250, "log10_per_second": {"r²SCAN+rVV10": -3.2, "CCSD(T) on a cluster": -5.7, "HSE06-D3(BJ)": -3.6, "rev-vdW-DF2": -3.3, "RPBE": null, "ωB97M-V": -5.0}, "spread_in_decades": 2.5}]}, {"of": "Backwards from the path's end over the saddle. The molecule can desorb instead, so this doesn't rank gases by how readily they react.", "rates": [{"celsius": 25, "log10_per_second": {"r²SCAN+rVV10": -40.0, "CCSD(T) on a cluster": -45.3, "HSE06-D3(BJ)": -39.2, "rev-vdW-DF2": -37.9, "RPBE": null, "ωB97M-V": -43.5}, "spread_in_decades": 7.4}, {"celsius": 250, "log10_per_second": {"r²SCAN+rVV10": -17.7, "CCSD(T) on a cluster": -20.7, "HSE06-D3(BJ)": -17.3, "rev-vdW-DF2": -16.5, "RPBE": null, "ωB97M-V": -19.7}, "spread_in_decades": 4.2}, {"celsius": 600, "log10_per_second": {"r²SCAN+rVV10": -5.9, "CCSD(T) on a cluster": -7.7, "HSE06-D3(BJ)": -5.6, "rev-vdW-DF2": -5.2, "RPBE": null, "ωB97M-V": -7.1}, "spread_in_decades": 2.5}]}]}, "notes": ["A separate search over sites and conformers found no product of this equation alone that lies more than 0.05 eV below this path's.", "HSE06-D3(BJ)'s values are less sure, since the program warned of the saddle (dispersion reference change)."], "states": {"about": "All of these are r²SCAN+rVV10's, unless a key names another method. An atom's number is its place in the cell, and a bonded neighbour is any atom within about 1.3 times the sum of the covalent radii, which at a saddle can be a mere contact. Energies count from the surface before the step, with any arriving gas far away. An imaginary wavenumber is from DFT's curvature along a direction that the optimiser's model gave, so its size is a lower limit. Stiff vibrations are the harmonic ones above 1300 cm⁻¹, of the atoms around the reacting bonds alone. Bader's charges are left out where their basins were doubtful, and on a slab with covalent bonds between like atoms, where their signs can mislead. Löwdin's are on another scale, and are too positive by the electrons that their orbitals miss, as their mean shows. A slab's gap and edges are those of the whole thin slab at its k-points, surface states and underside included, so they aren't the material's own. Those points omit Γ, so they can overstate even the slab's gap, and serve only to compare states. Where a molecule has no bound empty level, its LUMO is a state of its box. The dipole is the whole cell's, and is positive where its positive end is on top.", "in_order": [{"state": "the surface before the step", "is": "a minimum", "lengths_Å": {"Si46–Si45": 2.35}, "stiff_vibrations_per_cm": [2158, 2176], "bonded_neighbours_Å": {"Si45": "Si54 2.34, Si48 2.35, Si46 2.35, Si30 2.44", "Si46": "F75 1.59, F72 1.59, F73 1.59, Si45 2.35"}, "loewdin_charges_e": {"Si45": -0.07, "Si46": 1.66, "mean of all atoms": 0.04}, "gap_eV": {"r²SCAN+rVV10": 1.47, "HSE06-D3(BJ)": 1.9}, "band_edges_from_the_vacuum_eV": {"r²SCAN+rVV10": {"highest_filled": -5.45, "lowest_empty": -3.98}, "HSE06-D3(BJ)": {"highest_filled": -5.71, "lowest_empty": -3.81}}, "dipole_e_Å": -0.25}, {"state": "the arriving gas", "is": "a molecule of H₂O", "lengths_Å": {"O77–H78": 0.96}, "stiff_vibrations_per_cm": [1643, 3811, 3912], "bonded_neighbours_Å": {"O77": "H78 0.96, H79 0.96", "H78": "O77 0.96"}, "loewdin_charges_e": {"O77": -0.73, "H78": 0.43, "mean of all atoms": 0.04}, "homo_lumo_gap_eV": {"r²SCAN+rVV10": 7.22, "HSE06-D3(BJ)": 7.97}}, {"state": "the path's start", "is": "a minimum", "energy_eV": -0.22, "lengths_Å": {"Si46–O77": 3.92, "Si45–H78": 5.67, "O77–H78": 0.96, "Si46–Si45": 2.36}, "stiff_vibrations_per_cm": [1645, 2152, 2216, 3779, 3885], "bonded_neighbours_Å": {"Si45": "Si48 2.34, Si54 2.35, Si46 2.36, Si30 2.44", "Si46": "F75 1.59, F73 1.59, F72 1.60, Si45 2.36", "O77": "H78 0.96, H79 0.96", "H78": "O77 0.96"}, "loewdin_charges_e": {"Si45": -0.06, "Si46": 1.64, "O77": -0.73, "H78": 0.42, "mean of all atoms": 0.04}, "gap_eV": {"r²SCAN+rVV10": 1.49, "HSE06-D3(BJ)": 1.91}, "dipole_e_Å": -0.06}, {"state": "the saddle", "is": "a saddle", "energy_eV": 1.34, "lengths_Å": {"Si46–O77": 1.78, "Si45–H78": 2.06, "O77–H78": 1.07, "Si46–Si45": 3.16}, "angles_deg": {"H78–O77–Si46": 94, "Si45–Si46–O77": 70, "O77–H78–Si45": 151, "Si46–Si45–H78": 42}, "imaginary_wavenumber_per_cm": 478, "stiff_vibrations_per_cm": [1349, 1962, 2036, 2144, 3625], "bonded_neighbours_Å": {"Si45": "Si54 2.34, Si48 2.36, Si30 2.43", "Si46": "F73 1.57, F75 1.58, F72 1.58, O77 1.78", "O77": "H79 0.97, H78 1.07, Si46 1.78", "H78": "O77 1.07"}, "loewdin_charges_e": {"Si45": -0.23, "Si46": 1.94, "O77": -0.58, "H78": 0.32, "mean of all atoms": 0.04}, "gap_eV": {"r²SCAN+rVV10": 1.37, "HSE06-D3(BJ)": 1.79}, "dipole_e_Å": 0.16}, {"state": "the path's end", "is": "a minimum", "energy_eV": -1.74, "lengths_Å": {"Si46–O77": 1.6, "Si45–H78": 1.47, "O77–H78": 2.95, "Si46–Si45": 4.34}, "stiff_vibrations_per_cm": [2072, 2156, 2286, 3770], "bonded_neighbours_Å": {"Si45": "H78 1.47, Si54 2.32, Si48 2.32, Si30 2.35", "Si46": "F72 1.57, F73 1.57, F75 1.57, O77 1.60", "O77": "H79 0.96, Si46 1.60", "H78": "Si45 1.47"}, "loewdin_charges_e": {"Si45": 0.12, "Si46": 2.08, "O77": -0.76, "H78": -0.07, "mean of all atoms": 0.04}, "gap_eV": {"r²SCAN+rVV10": 1.49, "HSE06-D3(BJ)": 1.92}, "dipole_e_Å": -0.11}, {"state": "the surface after the step", "is": "a minimum", "lengths_Å": {"Si45–H78": 1.47}, "stiff_vibrations_per_cm": [2146, 2149, 2283], "bonded_neighbours_Å": {"Si45": "H78 1.47, Si48 2.32, Si54 2.32, Si30 2.35", "H78": "Si45 1.47"}, "loewdin_charges_e": {"Si45": 0.13, "H78": -0.06, "mean of all atoms": 0.04}, "gap_eV": {"r²SCAN+rVV10": 1.49, "HSE06-D3(BJ)": 1.92}, "band_edges_from_the_vacuum_eV": {"r²SCAN+rVV10": {"highest_filled": -5.06, "lowest_empty": -3.57}, "HSE06-D3(BJ)": {"highest_filled": -5.3, "lowest_empty": -3.38}}, "dipole_e_Å": 0.0}, {"state": "the leaving gas", "is": "a molecule of SiHOF₃", "lengths_Å": {"Si46–O77": 1.6}, "stiff_vibrations_per_cm": [3902], "bonded_neighbours_Å": {"Si46": "F72 1.56, F75 1.57, F73 1.57, O77 1.60", "O77": "H79 0.96, Si46 1.60"}, "loewdin_charges_e": {"Si46": 2.1, "O77": -0.77, "mean of all atoms": 0.06}, "homo_lumo_gap_eV": {"r²SCAN+rVV10": 8.54, "HSE06-D3(BJ)": 9.33}}]}, "structures": {"about": "Positions in Å of the reacting groups and the atoms that hold them, with the vacuum along +z. The minima and saddles are r²SCAN+rVV10's. The slab is periodic in its plane, so two bonded atoms may be printed a cell apart.", "the path's start": "Si30 3.85 2.30 11.56; Si45 3.84 2.08 13.99; Si46 3.71 3.34 15.98; Si48 5.82 0.95 14.55; Si54 1.85 0.96 14.56; F72 4.16 2.30 17.11; F73 4.61 4.61 16.30; F75 2.25 3.74 16.44; O77 7.11 2.35 17.67; H78 7.38 3.00 18.32; H79 6.15 2.28 17.79", "the saddle": "Si30 3.85 2.28 11.58; Si45 3.84 2.24 14.01; Si46 3.54 3.81 16.74; Si48 5.77 0.96 14.48; Si54 1.93 1.02 14.56; F72 3.70 3.40 18.26; F73 3.58 5.37 16.59; F75 2.04 3.38 16.50; O77 5.25 3.48 16.40; H78 5.07 3.13 15.41; H79 5.66 2.76 16.92", "the path's end": "Si30 3.85 2.21 11.41; Si45 3.85 2.08 13.75; Si46 3.82 4.35 17.46; Si48 5.79 1.06 14.50; Si54 1.91 1.09 14.54; F72 3.66 4.36 19.02; F73 3.88 5.84 16.98; F75 2.53 3.67 16.87; O77 5.17 3.62 16.99; H78 3.91 3.44 14.33; H79 5.21 2.68 16.79"}, "notes_on_the_results": {"doubts": ["Another proposed path, which might be lower, came to nothing in DFT. It reacted in another way first."]}, "run_times": ["r²SCAN+rVV10 relaxation, with the learned potential PET-MAD choosing the steps, 13 runs (72 to 79 atoms): 26 to 133 s each on 16 vCPUs (AMD EPYC, Intel Xeon).", "r²SCAN+rVV10 single point, with a search for lower electronic states, 16 runs (72 to 79 atoms): 39 to 173 s each on 16 vCPUs (AMD EPYC, Intel Xeon).", "search for the lowest product with the learned potential PET-MAD and D3(BJ), 3 runs (74 to 79 atoms): 100 to 186 s each on 16 vCPUs (AMD EPYC, Intel Xeon).", "r²SCAN+rVV10 relaxation of a molecule in the DFT code, with the learned potential PET-MAD choosing the steps, 4 runs (2 to 6 atoms): 11 to 29 s each on 8 vCPUs (AMD EPYC).", "r²SCAN+rVV10 single point of a molecule in the DFT code, with a search for lower electronic states, 4 runs (2 to 6 atoms): 12 to 24 s each on 8 vCPUs (AMD EPYC).", "relaxations with the learned potential PET-MAD and D3(BJ) (76 atoms): 205 s on 8 vCPUs (AMD EPYC).", "search for the step's paths with the learned potential PET-MAD and D3(BJ) (79 atoms): 624 s on 16 vCPUs (AMD EPYC).", "starts for a second search with the learned potential PET-MAD and D3(BJ) (79 atoms): 158 s on 8 vCPUs (AMD EPYC).", "searches for saddles and their ends with a learned potential, and not DFT (79 atoms): 21 s on one shared H100.", "single points on a second search's paths with the learned potential PET-MAD and D3(BJ) (79 atoms): 78 s on 4 vCPUs (Intel Xeon).", "r²SCAN+rVV10 search for saddles and their ends in the DFT code, with the learned potential PET-MAD choosing the steps (79 atoms): 1,420 s on 16 vCPUs (AMD EPYC).", "first guesses at the step's saddles with the learned potential PET-MAD and D3(BJ) (79 atoms): 131 s on 16 vCPUs (AMD EPYC).", "relaxations with a learned potential, and not DFT (73 atoms): 10 s on one shared H100.", "checks of the proposed structures with the learned potential PET-MAD and D3(BJ) (79 atoms): 36 s on 8 vCPUs (AMD EPYC).", "rev-vdW-DF2 single point of a molecule in the DFT code, with a search for lower electronic states, 2 runs (3 to 6 atoms): 13 to 20 s each on 8 vCPUs (AMD EPYC).", "RPBE single point of a molecule in the DFT code, with a search for lower electronic states, 2 runs (3 to 6 atoms): 6 to 13 s each on 8 vCPUs (AMD EPYC).", "HSE06-D3(BJ) single point of a molecule in the DFT code, with a search for lower electronic states, 2 runs (3 to 6 atoms): 12 to 23 s each on 8 vCPUs (AMD EPYC).", "ωB97M-V single point of a molecule in the DFT code, with a search for lower electronic states, 2 runs (3 to 6 atoms): 32 to 62 s each on 8 vCPUs (AMD EPYC).", "rev-vdW-DF2 single point, with a search for lower electronic states (76 atoms): 43 s on 16 vCPUs (AMD EPYC).", "RPBE single point, with a search for lower electronic states (76 atoms): 30 s on 16 vCPUs (AMD EPYC).", "HSE06-D3(BJ) single point, with a search for lower electronic states (76 atoms): 18 s on one H200.", "ωB97M-V single point, with a search for lower electronic states (76 atoms): 38 s on one H200.", "rev-vdW-DF2 single points on 4 structures in the DFT code, with a search for lower electronic states (79 atoms): 140 s on 16 vCPUs (AMD EPYC).", "RPBE single points on 4 structures in the DFT code, with a search for lower electronic states (79 atoms): 109 s on 16 vCPUs (AMD EPYC).", "HSE06-D3(BJ) single points on 4 structures in the DFT code, with a search for lower electronic states (79 atoms): 64 s on one H200.", "ωB97M-V single points on 4 structures in the DFT code, with a search for lower electronic states (79 atoms): 142 s on one H200.", "r²SCAN+rVV10 force constants by finite differences in the DFT code, 5 runs (73 to 79 atoms): 396 to 708 s each on 16 vCPUs (AMD EPYC, Intel Xeon).", "r²SCAN+rVV10 force constants by finite differences in the DFT code, 2 runs (3 to 6 atoms): 34 to 153 s each on 8 vCPUs (AMD EPYC).", "single points of a molecule or a capped cluster in HSE06-D3(BJ), ωB97M-V, r²SCAN+rVV10, in a triple-zeta basis, in the DFT code, 7 runs (3 to 20 atoms): 4 to 25 s each on 8 vCPUs (AMD EPYC, Intel Xeon).", "CCSD(T) of a molecule or a capped cluster in a triple-zeta basis, with MP2 in a quadruple-zeta one, in the DFT code, 4 runs (17 to 20 atoms): 46 to 120 s each on 16 vCPUs (AMD EPYC).", "CCSD(T) of a molecule or a capped cluster in a triple-zeta basis, with MP2 in a quadruple-zeta one, in the DFT code, 3 runs (3 to 14 atoms): 4 to 76 s each on 8 vCPUs (AMD EPYC, Intel Xeon)."]}